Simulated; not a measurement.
{"formula": "LaSeF", "space_group": "P-6m2", "property": "second-order optical susceptibility", "method": {"name": "r²SCAN perturbation theory to third order, for the electrons at low frequency with the ions held", "program": "The DFT code, with our own scripts for the figures over directions", "known_error": "In our tests on 17 crystals with gaps over 1.5 eV in r²SCAN, a main entry was typically 15% from the one measured with infrared light and at worst 3 times it, in NaNO₂, and small entries were far rougher."}, "notes": ["The response has local fields but no excitons, and keeps r²SCAN's own gap, which is about 1.7 eV on its k-mesh, though a mesh can miss the band edges.", "d is half of χ⁽²⁾, in Voigt's notation with x along a and z along c. Symmetry, and Kleinman's at low frequency, gives the entries that aren't listed, and all change sign in the inverted crystal.", "A powder's d is Kurtz and Perry's root mean square over orientations, which ignores phase matching. The largest d is a size, without its sign.", "Miller's ratio is the powder's d over the cube of the mean linear susceptibility.", "A direction in square brackets is a lattice vector's.", "The remaining notes are on the crystal's structure and ground state.", "The gap in r²SCAN is typically 20 to 30% too narrow, by our tests."], "caution": "The crystal's structure or ground state is in some doubt; see the notes after the results.", "values": {"powder_d_pm_per_V": 20.5, "largest_d_with_pump_and_harmonic_polarised_alike_pm_per_V": 29.7, "light_polarised_for_that_d": "along [1 −1 0]", "d_pm_per_V": {"d22": 29.7}, "refractive_indices_for_light_polarised": {"across c": 2.376, "along c": 2.475}, "miller_ratio_pm_per_V": 0.185}, "structure": {"cell": {"a": 4.199, "c": 4.206}, "sites": [["La", "1a", 0, 0, 0], ["Se", "1d", "1/3", "2/3", 0.5], ["F", "1e", "2/3", "1/3", 0]], "relaxed_in": "r²SCAN", "starting_structure": "a calculated one from the Alexandria database"}, "ground_state": {"method": "r²SCAN", "program": "dft", "energy_above_hull_meV_per_atom": 16, "magnetic_order": "none"}, "notes_on_the_results": {"notes": ["The remaining notes are on the crystal's structure and ground state.", "The crystal lies 16 meV per atom above another structure of this formula, one from the Materials Project in space group P6_3/mmc."]}, "run_times": {"this_property": ["r²SCAN DFPT Raman tensors and χ⁽²⁾ with their ground state (3 atoms, 6×6×6 k-mesh, 8×8×8 k-mesh for the density and further k-points of its own for the field's response): 26 s on 16 vCPUs (AMD EPYC)."]}}